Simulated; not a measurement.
{"formula": "Sr2Ir4SbAs3", "space_group": "P-4m2", "property": "optical response and colour of a metal", "method": {"name": "r²SCAN", "program": "dft", "known_error": "In our tests on 21 metals, its reflectance near 633 nm missed the measured one by 4 percentage points in the median, but by 19 to 28 in copper, TiN and AuAl₂, and in an earlier test by 38 in VN."}, "notes": ["The spectrum is that of independent particles, without local fields or spin–orbit coupling. The free electrons' damping isn't calculated, but taken as 0.1 eV. The transitions between bands are smeared by 0.1 eV, and their lifetimes, which would smooth peaks and dips, are left out.", "A reflectance is a flat surface's at normal incidence, and the colour is that of its mirror reflection in daylight. They and ε are means over polarisations. The film is free-standing and has that mean ε, and the sunlight is AM1.5G. The sphere is far smaller than the wavelength, and a value for a range is a mean over photon energy.", "The lowest plasmon is taken as the first energy at which ε₁ rises through zero with an ε₂ under 2, or under 5 if that zero is sharp. The strongest peak of energy loss can lie far higher. Over 8 eV ε₁ often grazes zero, so the plasmon can be many eV wide, and another zero could have counted. Its energy hasn't been tested against measurement."], "values": {"unscreened_plasma_energy_of_free_electrons_eV": 3.68, "least_unscreened_plasma_energy_over_polarisations_eV": 2.35, "polarisation_of_plasmon_and_onset": "across c", "lowest_plasmon_eV": 17.0, "interband_onset_eV": null, "reflectance_percent": {"450 nm": 41, "550 nm": 45, "633 nm": 54, "650 nm": 55}, "permittivity_at_633_nm": {"ε1": -3.5, "ε2": 14}, "interband_ε2": {"0.5 eV": 42, "0.75 eV": 36, "1 eV": 29, "1.25 eV": 25, "1.5 eV": 24, "2 eV": 13, "3 eV": 8.1, "5 eV": 7.8}, "plasmonic_quality_−ε1/ε2_at_633_nm": 0.26, "colour_CIELAB": {"L*": 74, "a*": 5, "b*": 8, "C*": 9}, "sunlight_absorbed_by_an_opaque_piece_percent": 46, "daylight_through_a_10_nm_film_percent": 36, "width_of_hyperbolic_range_eV": 0.0, "absorption_of_a_small_sphere_in_water_um2_per_um3": {"400 to 700 nm": 22, "700 to 1350 nm": 6.0}, "mean_interband_ε2_from_800_to_2500_nm": 30}, "structure": {"cell": {"a": 4.341, "c": 10.362}, "sites": [["Sr", "2g", 0, 0.5, 0.2471], ["Ir", "1a", 0, 0, 0], ["Ir", "1b", 0.5, 0.5, 0], ["Ir", "2g", 0, 0.5, 0.6314], ["Sb", "1c", 0.5, 0.5, 0.5], ["As", "1d", 0, 0, 0.5], ["As", "2g", 0, 0.5, 0.8683]], "relaxed_in": "r²SCAN", "starting_structure": "a calculated one from the Alexandria database"}, "ground_state": {"method": "r²SCAN", "program": "dft", "energy_above_hull_meV_per_atom": 108, "magnetic_order": "none"}, "notes_on_the_results": {"notes": ["The free electrons' plasma energy is 3.68 eV (4.2 across c and 2.3 along c). The plasmon is given for light polarised across c, where the crystal conducts best. That polarisation's ε₁ first rises through zero at 1.09 eV, but with an ε₂ of 20 that is too damped to count as a plasmon. The lowest zero that is sharp, or has little loss, is the plasmon at 17.00 eV.", "Up to 8 eV, the mean ε₂ of the transitions between bands has local peaks of 10 at 3.6 eV and 9.1 at 6.1 eV. For light polarised across c, the ε₂ of the transitions between bands is already over 1 at 0.3 eV, the lowest energy that is looked at, so no onset is given. A clear window, in which it stays under 1 just above the plasmon, is looked for only where the plasmon lies under 5 eV.", "At 633 nm, by axis, ε is 0.06 + 14i across c and −11 + 13i along c. Depending on the polarisation, it reflects 48% across c and 67% along c, a contrast of 19 points.", "The absorption of a small sphere of it in water has no strong, clear peak between 0.5 and 5 eV. The sphere's plasmon needs ε₁ near −3.5 and a small ε₂.", "From 7.07 eV to 8 eV, the highest that is looked at, ε₁ is negative for one polarisation and positive for another, and that is the widest of several such stretches. But to count as hyperbolic it has to be larger in size than ε₂ in both, and no such range is 0.05 eV wide. Within that stretch it comes nearest at 7.53 eV, where ε is −1.2 + 7.6i across c and 1.0 + 6.4i along c."]}, "run_times": {"this_property": ["r²SCAN single point with independent-particle optics (10 atoms, 294 k-points, 147-point k-mesh for the optics, 163 bands, k·p interpolation between the k-points): 66 s on 4 vCPUs (AMD EPYC)."]}}